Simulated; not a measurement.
{"formula": "C6H10N3O6PZn", "space_group": "P-1", "property": "Seebeck coefficient against doping and temperature", "of": {"carriers": "electrons"}, "method": {"name": "Boltzmann equation at a constant relaxation time, on HSE06's bands with spin–orbit coupling, as our own script fitted them to its levels and r²SCAN's", "program": "The DFT code and BoltzTraP2 26.3.1", "known_error": "In our only tests with gaps over 1 eV in r²SCAN, on three oxides and TiCoSb, whose gaps reach 2.2 eV, it fell short of all 14 measured coefficients, typically by a third."}, "notes": ["BoltzTraP2 interpolated the bands from 43 k-points that symmetry leaves distinct, and misses further points near the edges by about 3 meV.", "Each mass is that of one parabolic band with as many electrons and the same conductivity or Seebeck coefficient.", "The values without an axis are for grains of all orientations side by side. In so low a symmetry the axes are the conductivity's principal ones, which are found anew at each doping and temperature.", "While one sign of carrier conducts, the coefficient depends on how the relaxation time changes with energy, and not on its length. The second set of values has scattering in proportion to the density of states, which in doped crystals missed measurements by more, nearly always falling short, and sometimes had the wrong sign.", "The highest power factor is sought among the dopings of 10¹⁷ to 10²¹ per cm³ that give the coefficient the carriers' own sign, and leave the Fermi level within 0.5 eV of the gap.", "Doping only moves the Fermi level in the static crystal's bands, which is crude at 10²¹ per cm³. Phonon drag and polarons are left out, and whether the crystal can be so doped or so heated isn't calculated.", "The remaining notes are on the crystal's structure and ground state.", "The gap in r²SCAN+rVV10 is typically 20 to 30% too narrow, by our tests."], "caution": "Some of these results are doubtful; see the notes after them.", "structure": {"cell": {"a": 5.157, "b": 9.451, "c": 10.668, "alpha": 86.48, "beta": 84.1, "gamma": 76.11}, "sites": [["Zn", "2i", 0.2008, 0.1877, 0.4551], ["C", "2i", 0.0746, 0.529, 0.6587], ["C", "2i", 0.1852, 0.5198, 0.1765], ["C", "2i", 0.3078, 0.3902, 0.2328], ["C", "2i", 0.4253, 0.8554, 0.8476], ["C", "2i", 0.4228, 0.7069, 0.7975], ["C", "2i", 0.49, 0.1615, 0.0181], ["P", "2i", 0.2845, 0.8625, 0.3942], ["O", "2i", 0.0672, 0.7766, 0.4042], ["O", "2i", 0.1609, 0.024, 0.3609], ["O", "2i", 0.25, 0.1683, 1.002], ["O", "2i", 0.3263, 0.8284, 0.0676], ["O", "2i", 0.4313, 0.8432, 0.5127], ["O", "2i", 0.499, 0.8021, 0.2814], ["N", "2i", 0.0554, 0.4328, 0.7542], ["N", "2i", 0.1409, 0.3609, 0.3361], ["N", "2i", 0.1484, 0.9491, 0.8473], ["H", "2i", 0.0119, 0.9027, 0.9042], ["H", "2i", 0.0801, 0.9625, 0.7579], ["H", "2i", 0.1413, 0.0498, 0.8813], ["H", "2i", 0.1884, 0.334, 0.7608], ["H", "2i", 0.2426, 0.5173, 0.5878], ["H", "2i", 0.2493, 0.5841, 0.0979], ["H", "2i", 0.3029, 0.6517, 0.8656], ["H", "2i", 0.3209, 0.7296, 0.711], ["H", "2i", 0.4231, 0.8127, 0.1944], ["H", "2i", 0.4421, 0.0911, 0.214]], "relaxed_in": "r²SCAN+rVV10", "starting_structure": "a measured one from the Crystallography Open Database"}, "values": {"net_doping_per_cm3": [1e+18, 1e+19, 1e+20, 1e+21], "seebeck_coefficient_microvolt_per_K": {"300 K": [-691, -493, -296, -106], "600 K": [-750, -552, -354, -155], "900 K": [-781, -582, -384, -185]}, "seebeck_coefficient_with_scattering_by_density_of_states_microvolt_per_K": {"300 K": [-628, -430, -235, -62], "600 K": [-720, -522, -324, -135], "900 K": [-774, -575, -378, -187]}, "seebeck_coefficient_by_axis_microvolt_per_K": {"best conducting": {"300 K": [-689, -491, -294, -105], "600 K": [-750, -551, -353, -154], "900 K": [-777, -578, -380, -179]}, "second": {"300 K": [-695, -497, -300, -105], "600 K": [-747, -549, -350, -150], "900 K": [-781, -582, -384, -185]}, "third": {"300 K": [-695, -497, -301, -118], "600 K": [-759, -561, -362, -165], "900 K": [-799, -601, -402, -206]}}, "conductivity_over_relaxation_time_1e18_per_ohm_m_s": {"300 K": [0.0037, 0.036, 0.35, 2.6], "600 K": [0.0019, 0.019, 0.19, 1.6], "900 K": [0.0014, 0.014, 0.13, 1.2]}, "conductivity_over_relaxation_time_by_axis_1e18_per_ohm_m_s": {"best conducting": {"300 K": [0.0067, 0.067, 0.65, 4.6], "600 K": [0.0036, 0.035, 0.35, 2.9], "900 K": [0.0024, 0.024, 0.24, 2.1]}, "second": {"300 K": [0.0029, 0.028, 0.28, 2.1], "600 K": [0.0015, 0.015, 0.15, 1.2], "900 K": [0.001, 0.01, 0.1, 0.89]}, "third": {"300 K": [0.0014, 0.014, 0.13, 0.97], "600 K": [0.00077, 0.0077, 0.076, 0.64], "900 K": [0.00057, 0.0057, 0.056, 0.5]}}, "fermi_level_above_the_conduction_band_bottom_eV": {"300 K": [-0.15, -0.1, -0.04, 0.04], "600 K": [-0.37, -0.25, -0.13, 0.0], "900 K": [-0.6, -0.42, -0.24, -0.05]}, "conductivity_mass_in_electron_masses": {"300 K": [7.7, 7.7, 8.0, 11], "600 K": [14, 14, 15, 18], "900 K": [21, 21, 21, 24]}, "seebeck_mass_in_electron_masses": {"300 K": [4.6, 4.6, 4.6, 3.9], "600 K": [3.7, 3.7, 3.6, 3.2], "900 K": [3.1, 3.1, 3.1, 2.8]}, "highest_power_factor_over_relaxation_time_1e10_W_per_m_K2_s": {"300 K": 4.1, "600 K": 4.1, "900 K": 4.0}, "doping_at_that_power_factor_per_cm3": {"300 K": 4e+20, "600 K": 6e+20, "900 K": 9e+20}, "seebeck_coefficient_at_that_power_factor_microvolt_per_K": {"300 K": -190, "600 K": -198, "900 K": -198}, "gap_of_these_bands_eV": 5.99}, "ground_state": {"method": "r²SCAN+rVV10", "program": "dft", "energy_above_hull_meV_per_atom": 120, "magnetic_order": "none"}, "notes_on_the_results": {"notes": ["The electrons are so heavy that they may hop rather than move in bands, which the calculation assumes.", "The bands are r²SCAN's, corrected by a fit to HSE06's own levels at 37 k-points. Near the edges the fit misses a point that is left out of it by about 5 meV, on average.", "The bands have a gap of 5.99 eV, against a gap of 5.05 eV in r²SCAN with spin–orbit coupling.", "Within 0.3 eV of their bottom, the conduction bands have minima at the zone-boundary point k = (0, 0.5, 0) (one valley), at Γ (one valley, 0.10 eV higher), at the zone-boundary point k = (0.5, 0, 0) (one valley, 0.11 eV higher) and at the zone-boundary point k = (0, 0, 0.5) (one valley, 0.27 eV higher). Here k is in the reciprocal axes of the conventional cell. Near the conduction band's bottom the fit misses one of HSE06's own levels by 68 meV, so a valley there may be only the fit's, and the electrons' masses and coefficients may be well off. Valleys with a barrier of under 15 meV between them count as one."]}, "run_times": {"this_property": ["r²SCAN single point, 2 runs (54 atoms): 11 s (24 k-points) and 24 s (84 k-points) on 16 vCPUs (AMD EPYC).", "r²SCAN single point with band energies, 2 runs (54 atoms, 24 k-points): 12 s (bands at 14 k-points) and 29 s (bands at 81 k-points) on 16 vCPUs (AMD EPYC).", "r²SCAN+SOC single point with band energies, 4 runs (54 atoms, 24 k-points): from 23 s (bands at 4 k-points) to 1.9 min (bands at 43 k-points) on 16 vCPUs (Intel Xeon), summing to 4.0 min.", "Gaussian-process model of a hybrid's correction to the bands, 3 runs: 1 to 2 s each on 4 vCPUs (AMD EPYC), summing to 4 s.", "HSE06+SOC single point with band energies, 5 runs (54 atoms, 12 k-points, bands at 6 k-points, light settings): 1.9 to 3.4 min each on 32 vCPUs, summing to 14 min.", "BoltzTraP2, band interpolation and Boltzmann transport (54 atoms, 16 bands, 43 irreducible k-points): 5 s on 4 vCPUs (AMD EPYC).", "BoltzTraP2, band interpolation and search for valleys (54 atoms, 16 bands, 43 irreducible k-points): 2 s on 4 vCPUs (AMD EPYC).", "Together these used 8.9 vCPU-hours."]}}